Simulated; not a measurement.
{"subject": "Diffusion of one P adatom on bare monoclinic ZrO₂(-111)", "series": ["Adatoms on bare monoclinic ZrO₂(-111), in which the adatom changes", "P adatoms on bare faces of compounds and semiconductors, in which the substrate changes"], "substrate": "The cell has Zr₃₆O₇₂ and one adatom, in 11.97 × 12.18 Å at 114°, and is 24.3 Å high. The slab was cut from the bulk crystal, with 3 trilayers, of which the lowest is held. Its back is bare. Its lattice constants are r²SCAN+rVV10's. The clean slab was relaxed in each semilocal method, also from one random shake, which found nothing lower by over 0.02 eV.", "method": {"r²SCAN+rVV10": "Plane-wave PAW in the DFT code, with a cutoff of 570 eV (the middle of a smooth one), 2 × 2 k-points centred on Γ, Gaussian smearing of 0.01 eV extrapolated to zero, and a dipole correction. Spin is collinear, with a free moment. Each site and saddle is converged to 0.03 eV/Å on DFT's own forces, and each saddle's DFT curvature along its path is negative or nearly zero, unless a doubt says otherwise. Forces had an SCF tolerance of 1e-6 eV an atom, which is looser than the default. Each energy had the default, and the program's search for lower electronic states.", "rev-vdW-DF2": "Converged in the same way in the same cell, with a cutoff of 510 eV. Its points began at r²SCAN+rVV10's, and it had no search of its own for other sites or paths.", "PBEsol": "Converged in the same way in the same cell, with a cutoff of 510 eV. r²SCAN+rVV10's points didn't give its barriers, so it had a search of its own, from those paths.", "HSE06+D3(BJ)": "Single points on r²SCAN+rVV10's structures, at 510 eV, with the search for lower electronic states. D3 has its published weights, under which its coefficients can jump along a path, so the barriers are HSE06's without it. Only each route's highest saddle was repeated.", "search": "The learned potential PET-MAD-S v1.6.0, corrected to this case's 290 r²SCAN+rVV10 points, proposed the structures. From 30 unlike places it found 19 sites and traced 43 paths between sites. Exchange with the surface's atoms isn't covered. Every energy here is DFT's, but which sites a saddle joins, and the stability of each point in other directions, rest on that corrected potential. Routes that stop at a minimum beneath the surface weren't sought.", "left_out": "The energies have no zero-point or thermal part, and no spin–orbit coupling. The cell is neutral, and the surface has no defects but those named."}, "known_errors": ["Against 87 measured barriers on flat faces, mostly of metals, r²SCAN+rVV10's median error is 26% (0.08 eV), more often too high than too low, which misses our mark of 20%. Between cases that share an adatom or a substrate and differ by over 0.1 eV, it has the right order in 169 of 186 pairs, with a mean error of 47% of the mean difference. The measurements have errors too, and those of different laboratories sometimes differ severalfold. Only 9 of them aren't on metals (Ge(001), Si(001), TiO2(110), graphene), and there the median error is 31% (0.09 eV), or 26% in PBEsol.", "Against 26 measured adsorption energies of metal atoms, nearly all on metals, r²SCAN+rVV10's median error is 26% (0.53 eV; always guessing the measured median gives 15%), and it binds too strongly in 21. That misses our mark of 10%.", "A harder search from other starts, begun on another potential, was made for 19 random cases of this sort (4 slower ones, on the less symmetric faces above all, had not ended, and may do worse). It changed 1 of 18 barriers by over 0.03 eV (+0.12 eV), and 3 more had a value in only one of the searches. Rearranged structures are only met by chance, and it met one over 0.1 eV below the usual search's lowest in 4 of those cases. In one its lowest site was 0.1 eV (3%) lower.", "Thicker or wider slabs of this sort weren't tried with an adatom."], "meanings": "An adsorption energy is from the clean slab and the free atom, and is negative where the atom binds. A barrier for hopping is the highest saddle on the lowest route that was found from the adatom's lowest site to a copy of it, less that site's energy. A structure counts as rearranged, and not as a site, if an atom of the slab has left its place, or if the adatom lies over 2 Å below where it would touch the slab from above (by covalent radii).", "doubts": ["Some of these results are doubtful; see the notes after them."], "energies_eV": {"barrier for hopping, in any other direction": {"r²SCAN+rVV10": 1.403, "rev-vdW-DF2": 1.223, "HSE06": 1.545}, "adsorption energy": {"r²SCAN+rVV10": -2.047, "rev-vdW-DF2": -2.08, "PBEsol": -2.26, "HSE06+D3(BJ)": -2.221}}, "not_found": ["PBEsol has no barrier for hopping in the easiest direction, as its search ended with no route whose site and highest saddle it had both matched to converged ones.", "The barrier for hopping in the easiest direction isn't given in r²SCAN+rVV10, rev-vdW-DF2 and HSE06, as r²SCAN+rVV10's lowest route runs below the site from which it starts, by 0.39 eV on the corrected potential (though DFT converged no well as deep), so the atom may be trapped on the way. That route's top lies 1.01, 0.92 and 1.10 eV above the site."], "agreement_between_methods": ["The adsorption energy spans 0.213 eV among these 4 methods, or 10% of their mean size.", "They agree on the sign of each energy that more than one of them gives."], "rates_per_second": {"about": "At 25, 100, 250 and 400 °C, for crossing one copy of that saddle from the site that its barrier counts from, by transition-state theory with no tunnelling or recrossing. Every method takes r²SCAN+rVV10's prefactors, which treat the adatom alone, on a held slab, as a quantum harmonic oscillator. The prefactors haven't been checked against measurements, and an error of 0.1 eV in a barrier changes a rate 49-fold at 25 °C and 5.6-fold at 400 °C.", "hopping, in any other direction": {"prefactor": "5.3e12, 5.1e12, 4.9e12, 4.8e12 (from vibrations of 2.6, 7.0 and 13.7 THz at the site, and 5.9 and 8.9 THz across the saddle)", "r²SCAN+rVV10": "1.0e-11, 5.7e-7, 1.5e-1, 1.5e2", "rev-vdW-DF2": "1.1e-8, 1.5e-4, 8.1e0, 3.3e3", "HSE06": "4.1e-14, 6.9e-9, 6.4e-3, 1.3e1", "fastest_over_slowest": "2.8e5, 2.2e4, 1.3e3, 2.6e2"}}, "routes_in_r²SCAN+rVV10": {"barrier for hopping, in any other direction": "On the corrected potential the route has 7 moves, of 1.4, 0.8, 1.1, 0.6, 1.6, 1.2 and 1.6 Å, and advances by (-6.3, -3.7) Å."}, "sites_and_saddles_in_r²SCAN+rVV10": {"lowest site": {"nearest_neighbours_A": "1 O at 1.67, 1 Zr at 2.59", "height_over_the_clean_slab's_outermost_atom_A": 1.49, "most_displaced_atom_of_the_slab": "O, by 0.20 Å", "adatom's_Bader_charge_e": 0.33, "adatom's_Hirshfeld_moment_muB": 0.77, "cell's_moment_muB": 1.0, "highest_filled_and_lowest_empty_level_at_the_sampled_k_points_from_the_vacuum_eV": {"r²SCAN+rVV10": [-4.95, -3.25], "HSE06+D3(BJ)": [-5.3, -2.9]}, "atoms_around_the_adatom_A": "P 0.00 0.00 0.00; O 0.83 -0.38 -1.39; Zr -0.95 0.57 -2.34; O -2.10 -1.42 -2.08; O 0.40 2.16 -2.50; Zr 1.79 -1.27 -3.01; O -2.04 2.46 -1.95; O 0.56 -2.87 -2.54; O 0.08 -0.38 -3.93"}, "saddle of the hop in the easiest direction, whose barrier isn't given": {"energy_over_the_lowest_site_eV": 1.014, "nearest_neighbours_A": "1 O at 1.87, 1 O at 1.95, 1 Zr at 2.53, 1 Zr at 2.90", "height_over_the_clean_slab's_outermost_atom_A": 0.63, "most_displaced_atom_of_the_slab": "O, by 0.81 Å", "adatom's_Bader_charge_e": 0.24, "adatom's_Hirshfeld_moment_muB": 0.45, "cell's_moment_muB": 1.0, "highest_filled_and_lowest_empty_level_at_the_sampled_k_points_from_the_vacuum_eV": {"r²SCAN+rVV10": [-4.74, -3.52], "HSE06+D3(BJ)": [-5.08, -3.19]}, "adatom's_rough_share_of_the_motion_along_the_path": 0.75, "atoms_around_the_adatom_A": "P 0.00 0.00 0.00; O 1.63 0.67 -0.63; O -1.68 -0.65 -0.76; Zr 0.17 1.95 -1.61; Zr -0.54 -2.29 -1.70; O 1.51 -1.69 -2.01; O 1.12 1.03 -3.16; Zr 2.77 -0.07 -2.17; O -1.72 1.67 -2.67; Zr -3.08 0.15 -2.01; O -1.02 3.69 -1.14; O 1.50 3.49 -1.35; O -2.57 -1.84 -2.65"}, "saddle of the hop in another direction": {"energy_over_the_lowest_site_eV": 1.403, "nearest_neighbours_A": "1 O at 2.19, 1 O at 2.28, 1 Zr at 2.59, 1 O at 2.70, 1 Zr at 2.96", "height_over_the_clean_slab's_outermost_atom_A": 0.65, "most_displaced_atom_of_the_slab": "O, by 0.39 Å", "adatom's_Bader_charge_e": 0.0, "adatom's_Hirshfeld_moment_muB": 0.64, "cell's_moment_muB": 1.0, "highest_filled_and_lowest_empty_level_at_the_sampled_k_points_from_the_vacuum_eV": {"r²SCAN+rVV10": [-5.35, -3.78], "HSE06+D3(BJ)": [-5.75, -3.48]}, "adatom's_rough_share_of_the_motion_along_the_path": 0.64, "atoms_around_the_adatom_A": "P 0.00 0.00 0.00; O 1.56 1.09 -1.08; O -1.74 -1.34 -0.62; Zr -0.36 1.53 -2.06; O 0.16 -0.52 -2.65; Zr 2.17 -1.01 -1.75; O 0.99 -2.64 -1.17; O -2.36 0.95 -1.93; Zr -0.85 -2.46 -2.14; Zr -3.51 -0.70 -1.55; O -1.47 3.30 -1.72"}}, "in_the_other_searches": {"PBEsol": {"lowest site": {"nearest_neighbours_A": "1 O at 1.67, 1 Zr at 2.57", "size_of_the_adatom's_moment_muB": 0.73}}}, "clean_surface": {"band_edges_on_a_Γ_centred_2x2_mesh_from_the_vacuum_eV": {"r²SCAN+rVV10": [-6.85, -2.73], "HSE06+D3(BJ)": [-7.54, -2.34]}, "the_same_at_the_k_points_of_the_adatom's_runs,_which_can_miss_the_edges": {"r²SCAN+rVV10": [-6.85, -2.73], "HSE06+D3(BJ)": [-7.54, -2.34]}}, "free_atom": {"moment_muB": {"r²SCAN+rVV10": 3.0, "rev-vdW-DF2": 3.0, "PBEsol": 3.0, "HSE06+D3(BJ)": 3.0}}, "notes_on_the_results": {"doubts": ["The search in r²SCAN+rVV10 ended with a site or path that DFT hadn't converged and that might change a barrier.", "In r²SCAN+rVV10 the routes are those of an earlier round of the search. The last round's corrected potential lost one of them, or put its site or top at a point that DFT hadn't converged, within 0.1 eV."]}, "run_times": ["r²SCAN+rVV10 relaxation of a clean slab (108 atoms): 218 s on 16 vCPUs (AMD EPYC).", "search for sites and paths on the learned potential PET-MAD-S v1.6.0 (109 atoms): 5,518 s on 16 vCPUs (AMD EPYC).", "r²SCAN+rVV10 single points that steer the search in the DFT code, 27 runs (109 atoms): 193 to 1,455 s each on 16 vCPUs (AMD EPYC, AMD EPYC 9755, Intel Xeon, Intel Xeon 6975P-C).", "search for sites and paths on the learned potential PET-MAD-S v1.6.0, corrected to the DFT points so far, 13 runs (109 atoms): 5,840 to 15,288 s each on 16 vCPUs (AMD EPYC, Intel Xeon).", "r²SCAN+rVV10 points that settle a minimum, and its search for lower states, in the DFT code (109 atoms): 823 s on 16 vCPUs (Intel Xeon).", "r²SCAN+rVV10 points that settle a saddle, and its search for lower states, in the DFT code, 4 runs (109 atoms): 714 to 4,851 s each on 16 vCPUs (AMD EPYC, Intel Xeon).", "r²SCAN+rVV10 single points that steer the search in the DFT code, 14 runs (109 atoms): 14 to 28 s each on one H100.", "r²SCAN+rVV10 points that settle a saddle, and its search for lower states, in the DFT code, 21 runs (109 atoms): 54 to 232 s each on one H100.", "r²SCAN+rVV10 points that settle a minimum, and its search for lower states, in the DFT code (109 atoms): 88 s on one H100.", "r²SCAN+rVV10 single point of a clean slab, with the search for lower states, in the DFT code (108 atoms): 150 s on 16 vCPUs (AMD EPYC).", "r²SCAN+rVV10 states of a free atom in the DFT code (1 atoms): 82 s on 8 vCPUs (Intel Xeon).", "r²SCAN+rVV10 single point of a clean slab, for its band edges, in the DFT code (108 atoms): 8 s on one H200.", "r²SCAN+rVV10 single points for the adatom's vibrations in the DFT code, 3 runs (109 atoms): 30 to 32 s each on one H100.", "rev-vdW-DF2 relaxation of a clean slab, 2 runs (108 atoms): 67 to 206 s each on 16 vCPUs (AMD EPYC).", "rev-vdW-DF2 single point of a clean slab, with the search for lower states, in the DFT code (108 atoms): 173 s on 16 vCPUs (AMD EPYC).", "rev-vdW-DF2 states of a free atom in the DFT code (1 atoms): 55 s on 8 vCPUs (AMD EPYC 9755).", "rev-vdW-DF2 points that settle a minimum, and its search for lower states, in the DFT code (109 atoms): 35 s on one H100.", "rev-vdW-DF2 points that settle a saddle, and its search for lower states, in the DFT code, 2 runs (109 atoms): 46 to 179 s each on one H100.", "PBEsol relaxation of a clean slab, 2 runs (108 atoms): 64 to 181 s each on 16 vCPUs (AMD EPYC).", "PBEsol single point of a clean slab, with the search for lower states, in the DFT code (108 atoms): 227 s on 16 vCPUs (Intel Xeon).", "PBEsol states of a free atom in the DFT code (1 atoms): 15 s on 8 vCPUs (AMD EPYC).", "PBEsol points that settle a minimum, and its search for lower states, in the DFT code (109 atoms): 43 s on one H100.", "PBEsol points that settle a saddle, and its search for lower states, in the DFT code, 2 runs (109 atoms): 74 to 127 s each on one H100.", "PBEsol single points that steer the search in the DFT code, 12 runs (109 atoms): 16 to 27 s each on one H100.", "HSE06+D3(BJ) single point of a clean slab, with the search for lower states, in the DFT code (108 atoms): 49 s on one H200.", "HSE06+D3(BJ) states of a free atom in the DFT code (1 atoms): 77 s on 8 vCPUs (Intel Xeon).", "HSE06+D3(BJ) single point of a clean slab, for its band edges, in the DFT code (108 atoms): 12 s on one H200.", "HSE06+D3(BJ) single points, with the search for lower states, in the DFT code (109 atoms): 145 s on one H100."]}